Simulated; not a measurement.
{"formula": "MnIr6In5", "space_group": "Cmmm", "property": "electric field gradients and quadrupole couplings", "method": {"name": "r²SCAN", "program": "dft", "known_error": "These runs use the DFT code's usual PAW data, as the ground state did."}, "notes": ["The gradients are for atoms at rest. Vzz is the tensor's principal value of largest size. A coupling is the size of eQVzz/h, for the isotope's tabulated quadrupole moment Q (Stone, IAEA, INDC(NDS)-0833, 2021). A site's number counts its element's sites in the structure's order.", "Spin–orbit coupling is left out, which can move the gradients at and beside Ir and In. In our tests it moved some heavy elements' by next to nothing, and Bi's in Bi₂Se₃ by over half.", "The gradients are those of the magnetic state, whose order, uneven filling of the orbitals or slight distortion can give a site a gradient or an asymmetry that the structure's symmetry forbids. Where it makes a site's atoms differ, the largest is given. An NQR line leaves out the hyperfine field of that order, which would split it.", "The remaining notes are on the crystal's structure and ground state.", "r²SCAN can give a metal moments that are too large, or that the real one lacks, and can choose the wrong order."], "caution": "Some of these results are doubtful; see the notes after them.", "structure": {"cell": {"a": 4.518, "b": 13.56, "c": 6.4}, "sites": [["Mn", "2a", 0, 0, 0], ["Ir", "4l", 0, 0.5, 0.2476], ["Ir", "8n", 0, 0.1654, 0.2466], ["In", "2d", 0, 0, 0.5], ["In", "4i", 0, 0.3363, 0], ["In", "4j", 0, 0.3328, 0.5]], "relaxed_in": "r²SCAN", "starting_structure": "a guess, made by putting other elements into a known structure and scaling its cell"}, "values": {"sites": {"Mn": {"Vzz_1e21_V_per_m2": 0.13, "asymmetry": 0.89, "isotope": "55Mn", "quadrupole_coupling_size_MHz": 1.06, "highest_NQR_line_MHz": 0.286}, "Ir1": {"Vzz_1e21_V_per_m2": 2.31, "asymmetry": 0.47, "Vzz_axis": "along b", "isotope": "191Ir", "quadrupole_coupling_size_MHz": 45.6, "highest_NQR_line_MHz": 23.6}, "Ir2": {"Vzz_1e21_V_per_m2": -1.9, "asymmetry": 0.52, "Vzz_axis": "along its bonds to In and Mn", "isotope": "191Ir", "quadrupole_coupling_size_MHz": 37.4, "highest_NQR_line_MHz": 19.5}, "In1": {"Vzz_1e21_V_per_m2": -2.72, "asymmetry": 0.04, "isotope": "115In", "quadrupole_coupling_size_MHz": 50.8, "highest_NQR_line_MHz": 8.47}, "In2": {"Vzz_1e21_V_per_m2": 1.28, "asymmetry": 0.86, "isotope": "115In", "quadrupole_coupling_size_MHz": 23.8, "highest_NQR_line_MHz": 3.73}, "In3": {"Vzz_1e21_V_per_m2": 0.19, "asymmetry": 0.14, "isotope": "115In", "quadrupole_coupling_size_MHz": 3.52, "highest_NQR_line_MHz": 0.587}}}, "ground_state": {"method": "r²SCAN", "program": "dft", "energy_above_hull_meV_per_atom": 77, "magnetic_order": "ferromagnetic"}, "notes_on_the_results": {"notes": ["By Löwdin's projections in the DFT code, Ir1's d orbitals hold 8.26 electrons, and dxy + dx²−y² − (dxz + dyz)/2 − dz² is +0.01, with z along the axis of Vzz; Ir2's d orbitals hold 8.26 electrons, and dxy + dx²−y² − (dxz + dyz)/2 − dz² is −0.01, with z along the axis of Vzz. These counts move charge from anions to cations, so they compare only between sites with like neighbours, and to about 0.03 electron. A positive imbalance makes Vzz more positive, but uneven p orbitals, which aren't counted, often outweigh it.", "The gradient at Ir1 and Ir2 is less sure than the known error says.", "At Mn, In1, In2 and In3, a coarser mesh of k-points may change the gradient by up to a quarter, or by 0.04 × 10²¹ V/m² where it is small.", "Where the asymmetry is near 1, Vzz's sign and axis say little."]}, "run_times": {"this_property": ["r²SCAN single point with electric field gradients (12 atoms, 960 k-points, spin-polarised): 98 s on 16 vCPUs (Intel Xeon).", "r²SCAN single point with electric field gradients on a coarser k-mesh as a check (12 atoms, 432 k-points, spin-polarised): 91 s on 4 vCPUs (Intel Xeon).", "r²SCAN single point (12 atoms, 640 k-points, spin-polarised): 77 s on 16 vCPUs (AMD EPYC).", "Together these used 53 vCPU-minutes."]}}